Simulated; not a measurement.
{"formula": "Ag2In2Se3S", "space_group": "C2", "property": "orbital make-up of the electronic states", "method": {"name": "r²SCAN+rVV10, with Löwdin's projections of the states", "program": "our DFT code", "known_error": "In our tests on 61 crystals, our DFT code and VASP agreed within 0.05 eV on a centre and 1 point on a share nine times in ten, but another choice of orbitals often changes a share by 10 to 60% of itself, and typically moves a centre by 0.1 eV, or by 0.3 for an early metal's d and 0.7 for a metal's p."}, "notes": ["Our DFT code projects the states on free atoms' orbitals, made orthogonal by Löwdin's method, and our own script averages over energy, so counts and shares are approximate.", "A shell's centre is the mean energy of the middle 80% of its filled states, over all its element's atoms, and its marks are the means around their 10% and 90% points. Its count includes its share of the bonds, so a formally empty shell has one too.", "The shares of the highest filled and the lowest empty state are means over any states that are degenerate with them. Those within 0.3 eV can differ, since a flatter band nearby can outweigh that state.", "These states are calculated without spin–orbit coupling, which would split In 5p and Se 4p.", "The remaining notes are on the crystal's structure and ground state.", "r²SCAN+rVV10 puts Cu's and Ag's filled d levels too high, so such a compound's gap is typically 0.6 to 1.1 eV too narrow, and can close."], "caution": "Some of these results are doubtful; see the notes after them.", "structure": {"cell": {"a": 13.029, "b": 6.138, "c": 5.958, "beta": 117.5}, "sites": [["Ag", "4c", 0.111, 0, 0.8029], ["In", "4c", 0.1269, 0.5097, 0.3717], ["Se", "2a", 0, 0.7655, 0], ["Se", "4c", 0.2399, 0.239, 0.2353], ["S", "2b", 0, 0.2944, 0.5]], "relaxed_in": "r²SCAN+rVV10", "starting_structure": "a calculated one, made by putting other elements into a structure from the Materials Project or the Crystallography Open Database and relaxing it with the learned potential PET-OMat"}, "values": {"filled_shells": {"Ag 4d": {"electrons_per_atom": 9.8, "centre_eV": -3.18, "lower_mark_eV": -4.2, "upper_mark_eV": -1.3}, "In 5s": {"electrons_per_atom": 1.0, "centre_eV": -6.38, "lower_mark_eV": -13.1, "upper_mark_eV": -3.2}, "In 5p": {"electrons_per_atom": 1.6, "centre_eV": null, "lower_mark_eV": null, "upper_mark_eV": -1.6}, "Se 4p": {"electrons_per_atom": 4.6, "centre_eV": -2.72, "lower_mark_eV": -5.1, "upper_mark_eV": -0.6}, "S 3p": {"electrons_per_atom": 4.8, "centre_eV": -3.14, "lower_mark_eV": -5.7, "upper_mark_eV": -0.8}}, "shares_within_0.3_eV_of_the_valence_band_top_percent": {"Se 4p": 56, "Ag 4d": 24, "S 3p": 15, "In 5p": 2, "the rest": 3}, "shares_within_0.3_eV_of_the_conduction_band_bottom_percent": {"In 5s": 28, "Se 4p": 19, "S 3p": 3, "Ag 4d": 3, "the rest": 47}, "shares_of_the_highest_filled_state_percent": {"Se 4p": 60, "Ag 4d": 23, "S 3p": 14, "the rest": 2}, "shares_of_the_lowest_empty_state_percent": {"In 5s": 31, "Se 4p": 13, "Ag 4d": 2, "the rest": 55}}, "ground_state": {"method": "r²SCAN+rVV10", "program": "our DFT code", "energy_above_hull_meV_per_atom": 2, "magnetic_order": "none"}, "notes_on_the_results": {"notes": ["Part of In 5p lies far down, among the s bands, which pull its lower mark down to −12.9 eV, and can pull its centre too, which comes out at −5.53 eV, so neither is given as a value.", "Energies are from the valence-band top, and states are counted down to −12 eV, or −17 for In 5s, In 5p, Se 4p and S 3p. A shell may have gaps between its marks, so its centre is a mean and needn't be a level. Weight in a distant band can pull a mark far out, and the centre too.", "At the conduction-band bottom the band is so light that few k-points lie near it, so the shares within 0.3 eV of it may be off by 10 points.", "The rest of the states lies in shells that aren't named, such as most elements' outer s, or in no orbital, as between the atoms. At the conduction-band bottom it is so large that the named shells are a poor description. Most metals' empty p shells aren't projected on, so their neighbours' counts and shares take in part of that weight."]}, "run_times": {"this_property": ["Our DFT code, r²SCAN+rVV10 single point with density of states (8 atoms, 6×6×6 k-mesh, 1,100-point k-mesh for the density of states): 69 s on 16 vCPUs (Intel Xeon)."]}}